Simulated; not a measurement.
{"formula": "CaB4O7", "space_group": "Pmn2_1", "property": "point defect", "of": {"defect": "N on O's site", "site": ["O", "4b", 0.2251, 0.8629, 0.6571]}, "method": {"name": "HSE06 supercell at one k-point, with the atoms held where r²SCAN left them after a search in PBEsol, and corrected for its size", "program": "VASP 6.6.1, with our DFT code for the band gap and the permittivities, and pydefect 0.10.1 for the correction"}, "notes": ["Only the nearest neighbours are listed, so longer bonds may be left out.", "The remaining notes are on the crystal's structure and ground state.", "A real form can lie above another if it is made at high pressure or temperature. DFT can also misrank two forms, as r²SCAN puts rutile above anatase, and hcp Co above bcc.", "The gap in r²SCAN is typically 20 to 30% too narrow, by our tests."], "caution": "Some of these results are doubtful; see the notes after them.", "structure": {"cell": {"a": 10.583, "b": 4.367, "c": 4.192}, "sites": [["Ca", "2a", 0, 0.1955, 0], ["B", "4b", 0.1206, 0.6731, 0.4933], ["B", "4b", 0.2493, 0.8218, 0.0164], ["O", "2a", 0, 0.7831, 0.6033], ["O", "4b", 0.1336, 0.7229, 0.1529], ["O", "4b", 0.1378, 0.3522, 0.5704], ["O", "4b", 0.2251, 0.8629, 0.6571]], "relaxed_in": "r²SCAN", "starting_structure": "a calculated one from the Materials Project"}, "values": {"host_band_gap_eV": 8.59, "stable_charges": [0, -1], "further_charges_may_be_stable": true, "transition_levels": [{"charges": "0/-1", "above_valence_band_eV": 2.41, "below_conduction_band_eV": 6.18}]}, "ground_state": {"method": "r²SCAN", "program": "our DFT code", "energy_above_hull_meV_per_atom": 6, "magnetic_order": "none"}, "notes_on_the_results": {"notes": ["Charges from +1 to −1 were calculated, in a supercell of 120 atoms whose images lie 9.5 Å apart. There, at one mean-value k-point, away from Γ, VASP relaxed eleven defect structures with PBEsol, and then, with r²SCAN, the best at each charge that the defect held. A relaxation stops, often at its first step in the second functional, once it is predicted to gain under 4 meV more in the first or 8 meV in the second, and that gain is counted. One that runs out of steps may have up to 50 meV left. The size correction (after Kumagai and Oba) uses a static permittivity of 9.9 to 13.5 by axis. Of three sites it is on the one that is lowest at a charge of −1, by 1.25 and 1.49 eV in PBEsol. Its other charges were started only there, and on another site its levels may differ. Of the four sites that O has, only three were calculated.", "VASP then ran HSE06 on three of the defect's structures and on the perfect cell, with the atoms held. Those are the states that were stable in r²SCAN or might become so, and the hybrid hasn't tested any other charge. The valence-band top is the perfect cell's highest level, moved by r²SCAN's step from its k-point to the true top, and the gap of 8.6 eV is HSE06's by our DFT code.", "The study in r²SCAN has these doubts. At a charge of +1, but for the move of the valence-band top to HSE06's, holes are bound hardly more deeply than in the perfect crystal, if at all, and may lie on the host. So that charge isn't counted. Whether a charge more positive than 0 is stable isn't known, since that turns on an energy that this method can't give. The hybrid ran only on its structures, so a level beside a charge of +1 isn't settled here either.", "As the Fermi level rises through the gap, the defect's charge goes from 0 to −1. (0/−1) lies 2.41 eV above the valence-band top and 6.18 eV below the conduction-band bottom. No positive state was found to be stable in the gap (though the crossing (+1/0) lies only 0.29 eV inside the valence band).", "Counting from the valence-band top, the study from r²SCAN's energies, in the same gap, has (+1/0) at 0.35 eV; (0/−1) at 2.50 eV. Not all of that study's levels are settled.", "At a charge of −1, it has 3 B at 1.49 Å, where O had 3 B at 1.53 Å. At a charge of 0, with one unpaired electron and 72% of the atoms' spin on one N, it has 3 B at 1.54 Å, where O had 3 B at 1.53 Å.", "At a charge of +1, HSE06 leaves a force of 1.0 eV/Å, net of any in the perfect cell, on an atom of a localised state that misses being stable by 0.29 eV, so that state might gain up to some tenths of an eV by relaxing.", "HSE06 often makes so wide a gap too narrow, by a few tenths of an eV or, in the widest, by over 2 eV, so levels may lie further from one edge or both than is given, and one just inside the true gap may be missed.", "The remaining notes are on the crystal's structure and ground state.", "The crystal lies 6 meV per atom above another structure of this formula, one from the Materials Project in space group P2_1/c."], "on_the_method": {"known_error": "Only two deep acceptors' levels were checked, which were 0.06 and 0.13 eV deeper than measured."}}, "run_times": {"this_property": ["Our DFT code, r²SCAN single point (24 atoms, 60 k-points): 12 s on 4 vCPUs (AMD EPYC).", "Our DFT code, HSE06 single point with band energies (24 atoms, 36 k-points, bands at 2 k-points): 41 s on 16 vCPUs (AMD EPYC).", "Our DFT code, r²SCAN single point with band energies (24 atoms, 147 k-points, bands at 4 k-points): 20 s on 4 vCPUs (AMD EPYC).", "Our DFT code, r²SCAN DFPT Γ-point phonons, permittivity and Born charges with their ground state (24 atoms, 60 k-points, further k-points of its own for the field's response): 46 s on 16 vCPUs (AMD EPYC).", "pydefect, finite-size charge corrections, 12 runs: 2 to 4 s each on 4 vCPUs (AMD EPYC), summing to 31 s.", "Its runs, timed or not, include those on the perfect crystal, and the semilocal search for the defect's structures."]}}